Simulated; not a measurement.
{"formula": "Ca3GaN3", "space_group": "Cmce", "property": "relaxed structure and formation energy", "method": {"name": "r²SCAN", "program": "dft", "known_error": "On compounds other than oxides and halides in our tests, it missed measured formation enthalpies by 0.06 eV per atom and volumes by 1.6% on average. Its competing phases and elements may have used any of our builds. Put on one zero, their energies agreed within 0.13 meV per atom in nine of ten, but about one magnetic run in fifty ended in another state."}, "notes": ["A learned potential took the relaxation's first steps, and DFT finished it. No distortion of lower symmetry was looked for, except any that an order of spins or orbitals brings, so the crystal may be unstable against one.", "The hull is built from a list of measured and predicted phases of these elements, in the same method. Most of those were relaxed by a learned potential and then loosely by DFT, which in a few left the potential's cell as it was.", "A label such as Ca1 counts that element's sites, in the structure's order.", "The formation energy is relative to fcc Ca, α-Ga and N₂ molecules.", "The gap in r²SCAN is typically 20 to 30% too narrow, by our tests."], "structure": {"cell": {"a": 15.017, "b": 5.59, "c": 9.718}, "sites": [["Ca", "8f", 0, 0.1363, 0.1575], ["Ca", "16g", 0.1807, 0.1477, 0.8648], ["Ga", "8d", 0.4104, 0, 0], ["N", "8f", 0, 0.2113, 0.4034], ["N", "16g", 0.1588, 0.2176, 0.6183]], "relaxed_in": "r²SCAN", "before_relaxation": {"source": "a calculated one from the Alexandria database", "space_group": "Cmce", "cell": {"a": 15.145, "b": 5.671, "c": 9.753}, "sites": [["Ca", "8f", 0, 0.1357, 0.1574], ["Ca", "16g", 0.1809, 0.1455, 0.8648], ["Ga", "8d", 0.4099, 0, 0], ["N", "8f", 0, 0.212, 0.403], ["N", "16g", 0.1589, 0.2207, 0.6182]]}}, "values": {"formation_energy_eV_per_atom": -0.904, "energy_above_hull_meV_per_atom": 61, "cohesive_energy_eV_per_atom": 4.25, "band_gap_eV": 2.49, "gap_is_direct": false, "least_direct_gap_eV": 2.56, "density_g_per_cm3": 3.78, "volume_Å3_per_atom": 14.57, "magnetic_order": "none", "dimensions_of_bonding": 3, "is_polar": false, "nearest_neighbours_Å": {"Ga–N": 1.97, "Ca–N": 2.43}, "neighbours": {"Ca1": "5 N at 2.43 to 2.61 Å [CaN₅ square pyramid; 1 more N at 3.27 Å]", "Ca2": "5 N at 2.43 to 2.85 Å and 1 Ga at 2.73 Å [1 more N at 3.21 Å]", "Ga": "4 N (2 at 1.97 and 2 at 2.02 Å) and 1 Ga at 2.69 Å [GaN₄ tetrahedron, angles 97 to 116°]", "N1": "2 Ga at 2.02 Å (83° apart) and 5 Ca at 2.43 to 2.85 Å", "N2": "1 Ga at 1.97 Å and 5 Ca at 2.43 to 2.60 Å"}, "shortest_distances_of_other_pairs_Å": {"Ca–Ca": 3.05}, "lowest_mixture_of_other_formulas": [{"formula": "Ca6GaN5", "space_group": "P6_3/mcm", "share_of_atoms": 0.571, "formation_energy_eV_per_atom": -0.975, "structure_is_from": "the Materials Project"}, {"formula": "Ca3Ga2N4", "space_group": "C2/c", "share_of_atoms": 0.429, "formation_energy_eV_per_atom": -0.932, "structure_is_from": "the Materials Project"}], "energy_above_that_mixture_meV_per_atom": 53}, "notes_on_the_results": {"notes": ["Through its 5 N, Ca1 shares edges with 7 Ca and 2 Ga, and corners with 6 Ca (Ca–N–Ca 86 to 171°) and 4 Ga. Through its 5 N, Ca2 shares edges with 6 Ca and 1 Ga, and corners with 8 Ca (Ca–N–Ca 91 to 164°) and 4 Ga. Through its 4 N, Ga shares edges with 4 Ca and 1 Ga, and corners with 12 Ca.", "The crystal lies 61 meV per atom above another structure of this formula, one from the Materials Project in space group P6_3/m. That structure has a formation energy of −0.964 eV per atom and 16.0 Å³ per atom, and is listed with 14 atoms in its primitive cell. On its own mesh of k-points, that structure's gap is 1.3 eV in r²SCAN.", "No moments survive from a start with parallel spins.", "The band gap is indirect, from the zone-boundary point k = (1, 0, 0) to Γ. The least direct gap lies at Γ. Here k is in the reciprocal axes of the conventional cell."]}, "run_times": {"relaxation_and_ground_state": ["The learned potential PET-MAD, first guess at the structure, which DFT may not use (28 atoms): 14 s on 4 vCPUs (Intel Xeon).", "r²SCAN single point (28 atoms, 24 k-points, spin-polarised): 53 s on 4 vCPUs (Intel Xeon).", "r²SCAN single point (28 atoms, 120 k-points): 16 s on 16 vCPUs (Intel Xeon).", "r²SCAN relaxation (28 atoms, 24 k-points, 4 steps): 34 s on 16 vCPUs (Intel Xeon).", "r²SCAN single point with band energies (28 atoms, 24 k-points, bands at 49 k-points): 15 s on 16 vCPUs (Intel Xeon).", "r²SCAN single point with band energies (28 atoms, 24 k-points, bands at 8 k-points): 31 s on 4 vCPUs (Intel Xeon).", "Together these used 24 vCPU-minutes."]}}